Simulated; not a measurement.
{"formula": "CaPbMo2O8", "space_group": "P-3m1", "property": "refractive index and optical absorption", "method": {"name": "r²SCAN by independent particles, moved to HSE06's gap, without excitons, local fields, phonons or spin–orbit coupling", "program": "dft", "known_error": "In our tests on 54 crystals with direct gaps over 1.2 eV, it missed the refractive index measured below the gap by 3% on average, while Abbe numbers were about a quarter too high, and absorption near the edge was often only half the measured."}, "notes": ["If p, d or f levels of Pb form a band edge, spin–orbit coupling mixes them, which can shrink the spread between polarisations.", "The onsets share the error of HSE06's gap. In our tests on 35 oxides of early transition metals to which it gave over 4 eV, HSE06's gap was always wider than the measured one, mostly an edge of absorption, by 1.0 eV on average.", "The remaining notes are on the crystal's structure and ground state.", "In a wide-gap oxide of Ti, V, Nb, Ta, Mo or W, the gap in r²SCAN is typically 0 to 15% below the measured edge of absorption, by our tests.", "With spin–orbit coupling a gap in r²SCAN is usually too narrow, so it needn't be nearer the real one than the gap without."], "caution": "Some of these results are doubtful; see the notes after them.", "values": {"refractive_index_at_long_wavelengths": 1.93, "electronic_permittivity": 3.74, "refractive_index_at_589_nm": 1.98, "birefringence_at_long_wavelengths": 0.009, "birefringence_at_589_nm": 0.0, "abbe_number": 26, "onset_of_direct_absorption_at_1_per_μm_eV": 4.74, "onset_above_band_gap_eV": 0.01, "onset_of_direct_absorption_at_10_per_μm_eV": 5.12, "direct_absorption_at_589_nm_per_μm": 0, "efficiency_of_an_ideal_solar_cell_0.5_μm_thick_by_direct_absorption_percent": 0.0}, "structure": {"cell": {"a": 5.917, "c": 7.066}, "sites": [["Ca", "1a", 0, 0, 0], ["Pb", "1b", 0, 0, 0.5], ["Mo", "2d", "1/3", "2/3", 0.2992], ["O", "2d", "1/3", "2/3", 0.5436], ["O", "6i", 0.1675, 0.8325, 0.2228]], "relaxed_in": "r²SCAN", "starting_structure": "a calculated one from the Alexandria database"}, "ground_state": {"method": "r²SCAN", "program": "dft", "energy_above_hull_meV_per_atom": 85, "magnetic_order": "none"}, "notes_on_the_results": {"notes": ["Every transition is moved up by 0.86 eV, which makes the least direct gap 4.73 eV, as in HSE06. That is also its band gap.", "The transition across r²SCAN's least direct gap, at A, is allowed: its Kane energy 2|p|²/m is 2.03 eV, as a mean over polarisations (3.0 across c and 0.00 along c). That is summed over the 2 transitions within about 0.03 eV of the lowest.", "Some polarisation reaches 1 per μm at 4.73 eV, and at 5.25 eV all of them do, a spread of 0.52 eV. By axis, it is first reached at 4.73 eV across c and 5.25 eV along c.", "Up to 12 eV, the mean ε₂, smoothed by 0.1 eV, has peaks of 5.1 at 6.4 eV, 5.4 at 8.1 eV, 6.9 at 9.4 eV and 2.9 at 11.1 eV.", "Spin–orbit coupling, which is left out, narrows the least direct gap by 0.42 eV, and may move the onsets by as much."]}, "run_times": {"this_property": ["HSE06 single point with band energies (12 atoms, 36 k-points, bands at 3 k-points): 24 s on 16 vCPUs (Intel Xeon).", "r²SCAN single point with independent-particle optics (12 atoms, 100 k-points, 108 bands, k·p interpolation between the k-points): 68 s on 4 vCPUs (Intel Xeon).", "r²SCAN single point with independent-particle optics (12 atoms, 100 k-points, 1 k-point for the optics, 39 empty bands): 25 s on 4 vCPUs (Intel Xeon).", "Together these used 13 vCPU-minutes."]}}